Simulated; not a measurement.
{"formula": "BaLa2PtO5", "space_group": "P4/mbm", "property": "Seebeck coefficient against doping and temperature", "of": {"carriers": "holes"}, "method": {"name": "Boltzmann equation at a constant relaxation time, on HSE06's bands with spin–orbit coupling, as our own script fitted them to its levels and r²SCAN's", "program": "The DFT code and BoltzTraP2 26.3.1", "known_error": "In our only tests with gaps over 1 eV in r²SCAN, on three oxides and TiCoSb, whose gaps reach 2.2 eV, it fell short of all 14 measured coefficients, typically by a third."}, "notes": ["BoltzTraP2 interpolated the bands from 88 k-points that symmetry leaves distinct, and misses further points near the edges by about 1 meV.", "Each mass is that of one parabolic band with as many holes and the same conductivity or Seebeck coefficient.", "The values without an axis are for grains of all orientations side by side.", "While one sign of carrier conducts, the coefficient depends on how the relaxation time changes with energy, and not on its length. The second set of values has scattering in proportion to the density of states, which in doped crystals missed measurements by more, nearly always falling short, and sometimes had the wrong sign.", "Doping only moves the Fermi level in the static crystal's bands, which is crude at 10²¹ per cm³. Phonon drag and polarons are left out, and whether the crystal can be so doped or so heated isn't calculated.", "The remaining notes are on the crystal's structure and ground state.", "In our tests on compounds of Rh, Ir, Pd, Pt or Au with oxygen or a halogen, the gap in r²SCAN was typically 30 to 50% narrower than HSE06's, which may itself be too wide.", "With spin–orbit coupling a gap in r²SCAN is usually too narrow, so it needn't be nearer the real one than the gap without."], "caution": "Some of these results are doubtful; see the notes after them.", "structure": {"cell": {"a": 6.908, "c": 5.945}, "sites": [["Ba", "2a", 0, 0, 0], ["La", "4h", 0.1753, 0.6753, 0.5], ["Pt", "2d", 0, 0.5, 0], ["O", "2b", 0, 0, 0.5], ["O", "8k", 0.3586, 0.8586, 0.2464]], "relaxed_in": "r²SCAN", "starting_structure": "a measured one from the Crystallography Open Database"}, "values": {"net_doping_per_cm3": [1e+18, 1e+19, 1e+20, 1e+21], "seebeck_coefficient_microvolt_per_K": {"300 K": [671, 473, 281, 124], "600 K": [768, 570, 373, 182], "900 K": [801, 603, 405, 207]}, "seebeck_coefficient_with_scattering_by_density_of_states_microvolt_per_K": {"300 K": [581, 384, 193, 40], "600 K": [694, 495, 299, 119], "900 K": [751, 553, 355, 164]}, "seebeck_coefficient_by_axis_microvolt_per_K": {"a": {"300 K": [641, 443, 250, 83], "600 K": [738, 540, 343, 156], "900 K": [790, 592, 394, 202]}, "c": {"300 K": [685, 487, 295, 138], "600 K": [778, 580, 382, 190], "900 K": [805, 606, 408, 208]}}, "conductivity_over_relaxation_time_1e18_per_ohm_m_s": {"300 K": [0.0084, 0.084, 0.82, 6.4], "600 K": [0.0054, 0.054, 0.53, 4.6], "900 K": [0.0039, 0.039, 0.39, 3.5]}, "conductivity_over_relaxation_time_by_axis_1e18_per_ohm_m_s": {"a": {"300 K": [0.004, 0.04, 0.38, 2.4], "600 K": [0.002, 0.019, 0.19, 1.5], "900 K": [0.0013, 0.013, 0.13, 1.1]}, "c": {"300 K": [0.017, 0.17, 1.7, 15], "600 K": [0.012, 0.12, 1.2, 11], "900 K": [0.0091, 0.091, 0.91, 8.4]}}, "fermi_level_below_the_valence_band_top_eV": {"300 K": [-0.13, -0.07, -0.01, 0.07], "600 K": [-0.34, -0.22, -0.1, 0.03], "900 K": [-0.57, -0.4, -0.22, -0.03]}, "conductivity_mass_in_electron_masses": {"300 K": [3.3, 3.4, 3.5, 4.4], "600 K": [5.2, 5.3, 5.3, 6.1], "900 K": [7.2, 7.2, 7.3, 8.0]}, "seebeck_mass_in_electron_masses": {"300 K": [3.9, 4.0, 4.1, 4.7], "600 K": [4.2, 4.2, 4.2, 4.1], "900 K": [3.6, 3.6, 3.6, 3.4]}, "highest_power_factor_over_relaxation_time_1e10_W_per_m_K2_s": {"300 K": 10, "600 K": 15, "900 K": 15}, "doping_at_that_power_factor_per_cm3": {"300 K": 7e+20, "600 K": 1e+21, "900 K": 1e+21}, "seebeck_coefficient_at_that_power_factor_microvolt_per_K": {"300 K": 142, "600 K": 182, "900 K": 207}, "gap_of_these_bands_eV": 3.51}, "ground_state": {"method": "r²SCAN", "program": "dft", "energy_above_hull_meV_per_atom": 0, "magnetic_order": "none"}, "notes_on_the_results": {"notes": ["The bands are r²SCAN's, corrected by a fit to HSE06's own levels at 36 k-points. Near the edges the fit misses a point that is left out of it by about 4 meV, on average.", "The bands have a gap of 3.51 eV, against a gap of 2.57 eV in r²SCAN with spin–orbit coupling. HSE06 places f bands only roughly, so these results would be unreliable if the narrow f bands of La lay near a band edge, which this calculation doesn't tell.", "Within 0.3 eV of their top, the valence bands have maxima at Z (one valley), at Z (one valley, 0.10 eV lower) and at A (one valley, 0.10 eV lower). Valleys with a barrier of under 15 meV between them count as one.", "The highest power factor is sought among the dopings of 10¹⁷ to 10²¹ per cm³ that give the coefficient the carriers' own sign, and leave the Fermi level within 0.5 eV of the gap. At 600 and 900 K it is still rising at one of those limits."]}, "run_times": {"this_property": ["r²SCAN+SOC single point with band energies, 5 runs (18 atoms, 36 k-points): from 11 s (bands at 3 k-points) to 63 s (bands at 82 k-points) on 16 vCPUs (AMD EPYC), summing to 2.3 min.", "Gaussian-process model of a hybrid's correction to the bands, 3 runs: 1 s each on 4 vCPUs (Intel Xeon), summing to 3 s.", "HSE06+SOC single point with band energies, 4 runs (18 atoms, 3×3×3 k-mesh, light settings): from 65 s (bands at 6 k-points) to 88 s (bands at 9 k-points) on 32 vCPUs (AMD EPYC), summing to 5.0 min.", "BoltzTraP2, band interpolation and Boltzmann transport (18 atoms, 12 bands, 88 irreducible k-points): 4 s on 4 vCPUs (Intel Xeon).", "BoltzTraP2, band interpolation and search for valleys (18 atoms, 12 bands, 88 irreducible k-points): 2 s on 4 vCPUs (Intel Xeon).", "Together these used 3.3 vCPU-hours."]}}